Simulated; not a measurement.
{"formula": "Co2As", "space_group": "Amm2", "property": "relaxed structure and formation energy", "method": {"name": "r²SCAN", "program": "dft", "known_error": "On magnetic metals in our tests, it missed measured formation enthalpies by 0.08 eV per atom and volumes by 2% on average. Its competing phases and elements may have used any of our builds. Put on one zero, their energies agreed within 0.13 meV per atom in nine of ten, but about one magnetic run in fifty ended in another state."}, "notes": ["A learned potential took the relaxation's first steps, and DFT finished it. No distortion of lower symmetry was looked for, except any that an order of spins or orbitals brings, so the crystal may be unstable against one.", "The hull is built from a list of measured and predicted phases of these elements, in the same method. Most of those were relaxed by a learned potential and then loosely by DFT, which in a few left the potential's cell as it was.", "In our tests the cohesive energies of 22 transition metals missed by 0.4 eV per atom on average, and a compound carries its elements' errors in proportion.", "The states at the Fermi level are averaged over about 0.1 eV.", "A label such as Co1 counts that element's sites, in the structure's order.", "r²SCAN puts the magnetic metals Cr, Fe and Co too low in energy beside many of their compounds, so one that has been made can seem unstable, most of all where that element is among its competing phases. In our tests, the formation energies of CoSb, Co₂P, Zr₂Co, HfCo₂, FeGe, FeSi and Cr₃Si lay about 0.1 to 0.2 eV per atom above measured ones, but those of Pt's alloys with Cr or Fe (CrPt₃, FePt, FePt₃ and Fe₃Pt) lay about as far below.", "r²SCAN can give a metal moments that are too large, or that the real one lacks, and can choose the wrong order."], "caution": "Some of these results are doubtful; see the notes after them.", "values": {"formation_energy_eV_per_atom": -0.003, "energy_above_hull_meV_per_atom": 136, "cohesive_energy_eV_per_atom": 4.11, "band_gap_eV": 0.0, "states_at_fermi_level_per_eV_per_atom": 0.6, "unenhanced_sommerfeld_coefficient_mJ_per_K2_per_mol_of_atoms": 1.42, "density_g_per_cm3": 8.81, "volume_Å3_per_atom": 12.11, "magnetic_order": "antiferromagnetic", "kind_of_order_is_decided_in_this_method": true, "net_moment_μB_per_formula_unit": 0.0, "dimensions_of_bonding": 3, "is_polar": true, "nearest_neighbours_Å": {"Co–As": 2.23}, "neighbours": {"Co1": "5 As (1 at 2.44 and 4 at 2.55 Å) and 8 Co (2 at 2.60, 4 at 2.81 and 2 at 2.92 Å)", "Co2": "4 As (2 at 2.28 and 2 at 2.36 Å) and 8 Co (4 at 2.60 and 4 at 2.68 Å) [CoAs₄ tetrahedron, angles 98 to 114°]", "Co3": "5 As (1 at 2.37, 2 at 2.47 and 2 at 2.61 Å) and 7 Co (2 at 2.68, 4 at 2.77 and 1 at 2.92 Å)", "Co4": "4 As (1 at 2.23, 1 at 2.25 and 2 at 2.32 Å) and 8 Co at 2.60 to 2.81 Å [CoAs₄ tetrahedron, angles 98 to 115°]", "As1": "9 Co at 2.32 to 2.44 Å", "As2": "9 Co at 2.23 to 2.61 Å"}, "lowest_mixture_of_other_formulas": [{"formula": "CoAs2", "space_group": "P2_1/c", "share_of_atoms": 0.5, "formation_energy_eV_per_atom": -0.277, "structure_is_from": "the Materials Project"}, {"formula": "Co", "share_of_atoms": 0.5}], "energy_above_that_mixture_meV_per_atom": 136}, "measured": ["Measured on Co2As (phase not stated): density 8.28 g/cm³.", "Measured on Co2As (phase not stated): formation enthalpy -13.5 kcal/mol (298 K).", "Measured on Co2As (phase not stated): formation enthalpy -39.7 kJ/mol (298.15 K).", "Measured on Co2As (P-62m): volume 12.40 Å³/atom (diffraction)."], "structure": {"cell": {"a": 3.572, "b": 10.393, "c": 5.873}, "sites": [["Co", "2a", 0, 0, 0], ["Co", "2b", 0.5, 0, 0.3224], ["Co", "4d", 0, 0.1912, 0.3651], ["Co", "4e", 0.5, 0.1257, 0.7054], ["As", "2a", 0, 0, 0.5848], ["As", "4e", 0.5, 0.17, 0.0767]], "relaxed_in": "r²SCAN", "before_relaxation": {"source": "a calculated one from the Materials Project", "space_group": "P-62m", "cell": {"a": 5.987, "c": 3.539}, "sites": [["Co", "3f", 0.4023, 0, 0], ["Co", "3g", 0.7442, 0, 0.5], ["As", "1a", 0, 0, 0], ["As", "2d", "1/3", "2/3", 0.5]]}}, "notes_on_the_results": {"notes": ["The crystal's relaxation began in space group P-62m with 9 atoms in the primitive cell, and didn't keep that symmetry.", "Through their 5 As, Co1 and Co3 each share edges with 12 Co, and corners with 16 Co (Co–As–Co 114 to 141°). Through their 4 As, Co2 and Co4 each share edges with 8 Co, and corners with 16 Co (Co–As–Co 98 to 144°).", "The formation energy is relative to ferromagnetic fcc Co (lower in r²SCAN than its usual form) and black As (not its usual form).", "Another structure of this formula, one built by analogy with a form of Co₂P, in space group Pnma, lies 8 meV per atom below the crystal. That structure has a formation energy of −0.011 eV per atom and 12.1 Å³ per atom, and is listed with 12 atoms in its primitive cell. On its own mesh of k-points, that structure's gap is zero in r²SCAN (a full calculation may find another magnetic order, and a gap that differs by about 1 eV).", "A non-collinear magnetic order, of which none was calculated, is likely to be lower."]}, "run_times": {"relaxation_and_ground_state": ["r²SCAN single point, 7 runs (9 atoms): from 8 s (360 k-points, light settings) to 73 s (1,134 k-points, spin-polarised) on 4 vCPUs (AMD EPYC), summing to 3.4 min.", "r²SCAN single point, 13 runs (spin-polarised): from 13 s (18 atoms, 180 k-points, light settings) to 2.2 min (18 atoms, 700 k-points) on 16 vCPUs (AMD EPYC), summing to 12 min.", "r²SCAN relaxation, 5 runs (spin-polarised): from 28 s (9 atoms, 539 k-points, 5 steps) to 99 s (9 atoms, 539 k-points, 14 steps) on 16 vCPUs (AMD EPYC), summing to 5.6 min.", "r²SCAN single point, 3 runs (9 atoms, 360 k-points, spin-polarised, light settings): 1.9 to 3.2 min each on 4 vCPUs (AMD EPYC), summing to 7.7 min.", "r²SCAN single point (18 atoms, 180 k-points, spin-polarised, light settings): 52 s on 16 vCPUs (AMD EPYC).", "r²SCAN single point with band energies (18 atoms, 700 k-points, bands at 210 k-points, spin-polarised): 2.2 min on 16 vCPUs (AMD EPYC).", "Together these used 6.3 vCPU-hours."]}}